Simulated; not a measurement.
{"formula": "Sc3AlN", "space_group": "Pm-3m", "property": "relaxed structure and formation energy", "method": {"name": "r²SCAN", "program": "dft", "known_error": "On compounds other than oxides and halides in our tests, it missed measured formation enthalpies by 0.06 eV per atom and volumes by 1.6% on average. Its competing phases and elements may have used one too. Put on one zero, their energies agreed within 0.13 meV per atom in nine of ten, but about one magnetic run in fifty ended in another state."}, "notes": ["A learned potential took the relaxation's first steps, and DFT finished it. No distortion of lower symmetry was looked for, except any that an order of spins or orbitals brings, so the crystal may be unstable against one.", "The hull is built from a list of measured and predicted phases of these elements, in the same method. Most of those were relaxed by a learned potential and then loosely by DFT, which in a few left the potential's cell as it was.", "In our tests the cohesive energies of 22 transition metals missed by 0.4 eV per atom on average, and a compound carries its elements' errors in proportion.", "The states at the Fermi level are averaged over about 0.1 eV.", "The formation energy is relative to hcp Sc (ferromagnetic in r²SCAN, unlike the real metal; the moments lower it by about 40 meV per atom), fcc Al and N₂ molecules.", "Our list of phases has no other structure of this formula, so none was compared."], "structure": {"cell": {"a": 4.404}, "sites": [["Sc", "3c", 0, 0.5, 0.5], ["Al", "1a", 0, 0, 0], ["N", "1b", 0.5, 0.5, 0.5]], "relaxed_in": "r²SCAN", "before_relaxation": {"source": "a calculated one, made by putting other elements into a structure from the Materials Project or the Crystallography Open Database and relaxing it with the learned potential PET-OMat", "space_group": "Pm-3m", "cell": {"a": 4.418}, "sites": [["Sc", "3c", 0, 0.5, 0.5], ["Al", "1a", 0, 0, 0], ["N", "1b", 0.5, 0.5, 0.5]]}}, "values": {"formation_energy_eV_per_atom": -1.197, "energy_above_hull_meV_per_atom": 0, "cohesive_energy_eV_per_atom": 5.29, "band_gap_eV": 0.0, "states_at_fermi_level_per_eV_per_atom": 0.48, "unenhanced_sommerfeld_coefficient_mJ_per_K2_per_mol_of_atoms": 1.14, "density_g_per_cm3": 3.42, "volume_Å3_per_atom": 17.08, "magnetic_order": "none", "dimensions_of_bonding": 3, "is_polar": false, "nearest_neighbours_Å": {"Sc–N": 2.2, "Sc–Al": 3.11}, "neighbours": {"Sc": "2 N at 2.20 Å (180° apart), 8 Sc at 3.11 Å and 4 Al at 3.11 Å", "Al": "12 Sc at 3.11 Å [cuboctahedron]", "N": "6 Sc at 2.20 Å [NSc₆ octahedron]"}, "lowest_mixture_of_other_formulas": [{"formula": "Sc9Al3N2", "space_group": "P-3m1", "share_of_atoms": 0.7, "formation_energy_eV_per_atom": -0.904, "structure_is_from": "Alexandria"}, {"formula": "ScN", "space_group": "Fm-3m", "share_of_atoms": 0.2, "formation_energy_eV_per_atom": -2.18, "structure_is_from": "the Materials Project"}, {"formula": "ScAl", "space_group": "Pbam", "share_of_atoms": 0.1, "formation_energy_eV_per_atom": -0.479, "structure_is_from": "OQMD"}], "energy_above_that_mixture_meV_per_atom": -81}, "notes_on_the_results": {"notes": ["The relaxed crystal is itself among the listed phases, one built by analogy with a form of Lu₃AlN.", "No lower state came from starting with parallel spins."]}, "run_times": {"relaxation_and_ground_state": ["r²SCAN single point, 5 runs (5 atoms): from 5 s (5×5×5 k-mesh, spin-polarised) to 6 s (11×11×11 k-mesh) on 4 vCPUs (AMD EPYC), summing to 26 s.", "r²SCAN relaxation (5 atoms, 500 k-points, 2 steps): 5 s on 4 vCPUs (AMD EPYC).", "r²SCAN single point with band energies (5 atoms, 500 k-points, bands at 118 k-points): 6 s on 4 vCPUs (AMD EPYC).", "Together these used 2.5 vCPU-minutes."]}}